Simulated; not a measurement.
{"step": "H2O* + O* → 2 OH*", "face": "NiSi₂(111)", "about": "Part of a network of reactions for the thermal atomic layer deposition of NiSi2 on itself. The slab was cut from the crystal at rev-vdW-DF2's lattice (a = 5.437 Å), and is 10.9 Å thick, with its lowest 50% of atoms held and Si outermost. In rev-vdW-DF2 it had the lowest surface energy of 18 endings of 9 low-index faces that aren't polar, each in its smallest cell, at chemical potentials midway between those of the film's equilibria with its two neighbouring solids. In rev-vdW-DF2's tests of this slab with Cl, CO and an adatom, a finer k-mesh than the energies' moved an energy of adsorption by up to 0.02 eV (2.5%), a wider cell (where the site was the same) by 0.009 eV (1.1%), and more held layers by 0.01 eV (1.2%), where the percentages are of those energies' mean size.", "method": "Plane-wave PAW DFT in our DFT code. rev-vdW-DF2 made the structures and vibrations, from starts that learned potentials proposed, and r²SCAN+rVV10, optB88-vdW and RPBE are single points on those structures. optB88-vdW is close kin to rev-vdW-DF2, so their agreement shows little, and RPBE has no dispersion, so it binds large fragments too weakly. A star marks what is adsorbed. Each fragment is alone in its cell on a clean face, where a film that grows is crowded and rough. Energies are electronic, with no zero-point energy unless they say so. The slab is Ni36Si72, with its lowest 54 atoms held, in a cell of 1.15 nm² by 27.5 Å, with a dipole correction. Its k-mesh is 2×2 shifted for structures and 3×3 shifted for energies, which are extrapolated from a Gaussian smearing of 0.2 eV. Each energy had a search for lower electronic states. rev-vdW-DF2's also tested for a magnet, and the other methods have spin only where it found one. Wavenumbers are with the slab held still, so by the reduced mass the stretch of a bond to one of its atoms is too low, by up to about half where that atom is much the lighter. Reactants and products are each at their lowest found, and apart, from runs that aren't among those timed here. Atoms count as bonded within 1.22 times the sum of their covalent radii plus 0.1 Å, and hollows of different stacking aren't told apart.", "search": "The learned potential PET-MAD began 18 scans and 40 guesses with the bonds half made, and refined the lowest, which it also tried at 24 other places. Another learned potential climbed from 32 copies of the lowest tops. DFT tried 4 of the lowest paths, and a lower one may exist. Moves between sites and conformers are taken to be faster than the step. One calculator jumped between all these structures, which is the likely cause of any warning on its trajectory's energy.", "known_errors": ["Against 15 barriers of small molecules on Ru, Rh, Ir and NiAl, derived from measurements (three are those of functionals that match molecular beams, one of them RPBE), the mean absolute error was 0.41 eV (46% of the mean size) in rev-vdW-DF2, 0.50 (55%) in r²SCAN+rVV10, 0.35 (39%) in optB88-vdW and 0.16 (18%) in RPBE. On average rev-vdW-DF2 put the 7 from the gas 0.56 eV (77%) too low, the 5 splittings on the surface 0.29 eV (31%) too low and the 3 recombinations 0.28 eV (22%) too high. In rev-vdW-DF2, 29 differences between them of over 0.2 eV (0.87 on average) were 58% off, and 86% had the right sign. So rev-vdW-DF2 missed our pass mark (0.2 eV and 25%, with differences under 50% off and 85% right in sign). RPBE met it. Trends between faces are barely tested. No measured case had a halogen, a precursor or a large ligand, or was on Mo or a silicide.", "A random 162 steps were searched again on PET-MAD alone, about three times as hard and from another seed. In rev-vdW-DF2 its top was over 0.1 eV lower (about 14% of a typical barrier) in 24, and that much higher in 11. Only 10 of the lower ones were converged saddles that lead to the products, and those were at most 0.5 eV lower.", "As a test of the program alone, VASP made r²SCAN+rVV10 single points on the same structures for 1099 steps of smaller fragments without spin. Its barriers differed from our DFT code's by a mean 0.004 eV (0.6% of their mean size), and by at most 0.03."], "outcome": "The top is a saddle that was converged on DFT's forces, with a negative curvature along its mode. DFT relaxations from its two sides gave the structures before and after it. Those could stop at 0.05 eV/Å, so either may be a shelf and no true minimum.", "top_above_the_reactants_eV": {"rev-vdW-DF2": 0.0, "r²SCAN+rVV10": 0.03, "optB88-vdW": 0.01, "RPBE": 0.08, "range": "0.08 eV, of values near zero (0.03 eV without RPBE)"}, "reaction_energy_eV": {"rev-vdW-DF2": -1.94, "r²SCAN+rVV10": -2.21, "optB88-vdW": -1.94, "RPBE": -1.89, "range": "0.32 eV, 16% of their mean size (0.27 eV without RPBE)", "signs": "agree"}, "rates": {"about": "By transition-state theory, at kT/h over the highest in free energy of the top and the two sides, with no tunnelling, diffusion or count of equivalent paths. Where two fragments meet, a constant is per site, and is to be multiplied by both coverages. The adsorbate's atoms vibrate harmonically on a rigid slab, with imaginary modes and those under 50 cm⁻¹ raised to that, which understates the entropy of what is loosely bound.", "°C": [200, 300, 400], "forward": {"rev-vdW-DF2_zero_point_change_to_the_top_eV": -0.01, "rev-vdW-DF2_prefactor_over_the_top_at_300_°C_per_s": "1.8e+12", "log10_rate_constant_per_s": {"rev-vdW-DF2": [12.3, 12.3, 12.3], "r²SCAN+rVV10": [12.0, 12.1, 12.1], "optB88-vdW": [12.2, 12.2, 12.3], "RPBE": [11.5, 11.6, 11.7], "range": [0.8, 0.7, 0.6], "range_without_RPBE": [0.3, 0.2, 0.2]}}, "backward": {"rev-vdW-DF2_zero_point_change_to_the_top_eV": 0.01, "rev-vdW-DF2_prefactor_over_the_top_at_300_°C_per_s": "4.4e+12", "log10_rate_constant_per_s": {"rev-vdW-DF2": [-8.2, -4.5, -2.0], "r²SCAN+rVV10": [-11.3, -7.2, -4.2], "optB88-vdW": [-8.2, -4.6, -2.0], "RPBE": [-8.4, -4.7, -2.2], "range": [3.1, 2.7, 2.2], "range_without_RPBE": [3.1, 2.7, 2.2]}}}, "in_rev-vdW-DF2": {"apart": {"H2O*": "O to 1 Si", "O*": "O to 1 Si", "OH*": "O to 1 Si"}, "along_the_path": {"before": {"eV_against_the_top_on_the_structures_mesh": 0.0, "parting_O1–H2_Å": 0.98, "forming_H2–O4_Å": 3.9, "bonded": "O to 1 Si; O to 1 Ni and 1 Si"}, "top": {"eV_against_the_top_on_the_structures_mesh": 0.0, "parting_O1–H2_Å": 0.98, "forming_H2–O4_Å": 3.61, "bonded": "O to 1 Si (×2)"}, "after": {"eV_against_the_top_on_the_structures_mesh": -1.96, "parting_O1–H2_Å": 2.42, "forming_H2–O4_Å": 0.98, "bonded": "O to 1 Si (×2)"}}, "at_the_top": {"bonds_to_the_slab_Å": {"O1–Si(s)": [2.14], "O4–Si(s)": [1.59]}, "own_bonds_Å": {"O1–H2": 0.98, "O1–H3": 0.98}, "bader_charge_e": -1.37, "bader_charges_e": {"O1": -1.17, "H2": 0.59, "H3": 0.58, "O4": -1.36}, "work_function_eV": {"clean": 4.74, "with_it": 4.62}, "largest_move_of_a_slab_atom_Å": 0.1, "wavenumbers_cm-1": "68i 63 76 141 159 189 524 586 786 1544 3482 3584", "structure_Å": "O1 0.00 0.00 2.07; H2 -0.83 0.49 2.26; H3 0.74 0.63 2.20; O4 -2.83 3.35 1.31; Si(s) -0.03 -0.44 -0.02; Si(s) -1.94 2.83 0.10"}}, "run_times": ["a search for a fragment's poses with the learned potential PET-MAD (111 atoms): 427 s on 16 vCPUs (AMD EPYC).", "a search for a step's saddles with the learned potential PET-MAD (112 atoms): 3,990 s on 16 vCPUs (AMD EPYC).", "rev-vdW-DF2 search for a saddle and its ends in our DFT code, with the learned potential PET-MAD choosing the steps, 2 runs (112 atoms): 517 to 1,481 s each on 16 vCPUs (AMD EPYC).", "rev-vdW-DF2 relaxation of a slab in our DFT code (108 atoms): 33 s on 16 vCPUs (AMD EPYC).", "rev-vdW-DF2 single point on a slab in our DFT code, with a search for lower electronic states, 3 runs (108 to 112 atoms): 26 to 421 s each on 16 vCPUs (AMD EPYC, Intel Xeon).", "r²SCAN+rVV10 single point on a slab in our DFT code, with a search for lower electronic states, 2 runs (108 to 112 atoms): 128 to 206 s each on 16 vCPUs (AMD EPYC).", "optB88-vdW single point on a slab in our DFT code, with a search for lower electronic states, 2 runs (108 to 112 atoms): 47 to 79 s each on 16 vCPUs (AMD EPYC).", "RPBE single point on a slab in our DFT code, with a search for lower electronic states, 2 runs (108 to 112 atoms): 44 to 45 s each on 16 vCPUs (AMD EPYC).", "searches for saddles and their ends with a learned potential, and not DFT (112 atoms): 48 s on one shared H100.", "rev-vdW-DF2 force constants of an adsorbate by finite differences in our DFT code (112 atoms): 512 s on 16 vCPUs (Intel Xeon)."]}